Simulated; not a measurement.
{"formula": "La8Cu2Au", "space_group": "C2/m", "property": "orbital make-up of the electronic states", "method": {"name": "r²SCAN, with Löwdin's projections of the states", "program": "our DFT code", "known_error": "In our tests on 61 crystals, our DFT code and VASP agreed within 0.05 eV on a centre and 1 point on a share nine times in ten, but another choice of orbitals often changes a share by 10 to 60% of itself, and typically moves a centre by 0.1 eV, or by 0.3 for an early metal's d and 0.7 for a metal's p."}, "notes": ["Our DFT code projects the states on free atoms' orbitals, made orthogonal by Löwdin's method, and our own script averages over energy, so counts and shares are approximate.", "A shell's centre is the mean energy of the middle 80% of its filled states, over all its element's atoms, and its marks are the means around their 10% and 90% points. Its count includes its share of the bonds, so a formally empty shell has one too.", "Energies are from the Fermi level, and states are counted down to −12 eV, or −17 for La 5d. A shell may have gaps between its marks, so its centre is a mean and needn't be a level. Weight in a distant band can pull a mark far out, and the centre too.", "Densities of states are of both spins, and are converged to about 5%, except beside narrow peaks and in dips. Those at the Fermi level are averaged over about 0.1 eV, so beside a steep edge they take in its tail.", "The rest of the states lies in shells that aren't named, such as most elements' outer s, or in no orbital, as between the atoms. Most metals' empty p shells aren't projected on, so their neighbours' counts and shares take in part of that weight.", "The d shell of La is wide enough to take in part of the neighbours' states, so its weight in the filled states and at the Fermi level can be too high.", "The f shell of La is empty in the free atom, so its count is mixed in from other states, and its weight in the filled states and at the Fermi level depends much on the projection.", "These states are calculated without spin–orbit coupling, which would split Au 5d."], "structure": {"cell": {"a": 18.831, "b": 5.284, "c": 7.08, "beta": 107.72}, "sites": [["La", "4i", 0.0891, 0, 0.4699], ["La", "4i", 0.1745, 0, 0.0043], ["La", "4i", 0.3032, 0, 0.6484], ["La", "4i", 0.4718, 0, 0.2168], ["Cu", "4i", 0.3242, 0, 0.258], ["Au", "2a", 0, 0, 0]], "relaxed_in": "r²SCAN", "starting_structure": "a calculated one from the Alexandria database"}, "values": {"filled_shells": {"La 5d": {"electrons_per_atom": 2.3, "centre_eV": -1.23, "lower_mark_eV": -3.7, "upper_mark_eV": -0.3}, "La 4f": {"electrons_per_atom": 0.1, "centre_eV": -1.02, "lower_mark_eV": -3.7, "upper_mark_eV": -0.1}, "Cu 3d": {"electrons_per_atom": 9.6, "centre_eV": -3.25, "lower_mark_eV": -3.4, "upper_mark_eV": -3.1}, "Au 5d": {"electrons_per_atom": 9.5, "centre_eV": -4.94, "lower_mark_eV": -5.1, "upper_mark_eV": -4.8}}, "states_at_the_fermi_level_per_eV_per_atom": 0.79, "mean_states_per_eV_per_atom_in_ranges_from_the_fermi_level": {"−1.5 to 0 eV": 1.02, "−0.3 to 0 eV": 0.92, "0 to 0.3 eV": 0.95, "0 to 1.5 eV": 1.51}, "shares_at_the_fermi_level_percent": {"La 5d": 72, "La 4f": 9, "Cu 3d": 2, "Au 5d": 1, "the rest": 16}, "states_at_the_fermi_level_per_eV_per_atom_of_its_element": {"La 5d": 0.78, "La 4f": 0.097, "Cu 3d": 0.076, "Au 5d": 0.088}}, "ground_state": {"method": "r²SCAN", "program": "our DFT code", "energy_above_hull_meV_per_atom": 23, "magnetic_order": "none"}, "notes_on_the_results": {"notes": ["Within 1.5 eV of the Fermi level the density of states, per eV and atom and averaged over about 0.1 eV, is highest (2.41) at the upper end of that range. Within 1.5 eV of the Fermi level it is lowest (0.79) at the Fermi level."]}, "run_times": {"this_property": ["Our DFT code, r²SCAN single point with density of states (11 atoms, 294 k-points, 1,690-point k-mesh for the density of states): 2.9 min on 16 vCPUs (Intel Xeon)."]}}